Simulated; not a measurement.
{"formula": "Ba2IrGaN", "space_group": "P4/mmm", "property": "optical response and colour of a metal", "method": {"name": "r²SCAN+rVV10", "program": "dft", "known_error": "In our tests on 21 metals, its reflectance near 633 nm missed the measured one by 4 percentage points in the median, but by 19 to 28 in copper, TiN and AuAl₂, and in an earlier test by 38 in VN."}, "notes": ["The spectrum is that of independent particles, without local fields or spin–orbit coupling. The free electrons' damping isn't calculated, but taken as 0.1 eV. The transitions between bands are smeared by 0.1 eV, and their lifetimes, which would smooth peaks and dips, are left out.", "A reflectance is a flat surface's at normal incidence, and the colour is that of its mirror reflection in daylight. They and ε are means over polarisations. The film is free-standing and has that mean ε, and the sunlight is AM1.5G. The sphere is far smaller than the wavelength, and a value for a range is a mean over photon energy.", "These are the figures of the magnetic order that is given, and can change much with that order. The plasma energy and colour can be far off if the moments are false.", "The lowest plasmon is taken as the first energy at which ε₁ rises through zero with an ε₂ under 2, or under 5 if that zero is sharp. The strongest peak of energy loss can lie far higher. Over 8 eV ε₁ often grazes zero, so the plasmon can be many eV wide, and another zero could have counted. Its energy hasn't been tested against measurement."], "caution": "The crystal's structure or ground state is in some doubt; see the notes after the results.", "values": {"unscreened_plasma_energy_of_free_electrons_eV": 3.39, "polarisation_of_plasmon_and_onset": "along c", "lowest_plasmon_eV": 10.65, "interband_onset_eV": null, "reflectance_percent": {"450 nm": 43, "550 nm": 44, "633 nm": 56, "650 nm": 60}, "permittivity_at_633_nm": {"ε1": -7.4, "ε2": 6.4}, "interband_ε2": {"0.5 eV": 90, "0.75 eV": 45, "1 eV": 38, "1.25 eV": 25, "1.5 eV": 15, "2 eV": 6.1, "3 eV": 6.7, "5 eV": 4.1}, "plasmonic_quality_−ε1/ε2_at_633_nm": 1.2, "colour_CIELAB": {"L*": 74, "a*": 6, "b*": 4, "C*": 7}, "sunlight_absorbed_by_an_opaque_piece_percent": 39, "daylight_through_a_10_nm_film_percent": 54, "width_of_hyperbolic_range_eV": null, "absorption_of_a_small_sphere_in_water_um2_per_um3": {"400 to 700 nm": 28, "700 to 1350 nm": 7.0}, "mean_interband_ε2_from_800_to_2500_nm": 39}, "structure": {"cell": {"a": 5.833, "c": 3.742}, "sites": [["Ba", "2e", 0, 0.5, 0.5], ["Ir", "1a", 0, 0, 0], ["Ga", "1c", 0.5, 0.5, 0], ["N", "1b", 0, 0, 0.5]], "relaxed_in": "r²SCAN+rVV10", "starting_structure": "a calculated one from the Alexandria database"}, "ground_state": {"method": "r²SCAN+rVV10", "program": "dft", "energy_above_hull_meV_per_atom": 122, "magnetic_order": "antiferromagnetic"}, "notes_on_the_results": {"notes": ["The free electrons' plasma energy is 3.39 eV (3.0 across c and 4.1 along c). The plasmon is given for light polarised along c, where the crystal conducts best. That polarisation's ε₁ first rises through zero at 4.32 eV, but with an ε₂ of 3.3 that is too damped to count as a plasmon. With such a loss a zero counts only if its width is under a fifth of its energy, and this one's width is 1.97 eV. The lowest zero that is sharp, or has little loss, is the plasmon at 10.65 eV. By axis, the lowest plasmons are: 7.98 eV (a zero at 2.15 eV is too damped) across c and none under 8 eV (a zero at 4.32 eV is too damped) along c.", "Up to 8 eV, the mean ε₂ of the transitions between bands has a local peak of 7.2 at 2.9 eV. For light polarised along c, the ε₂ of the transitions between bands is already over 1 at 0.3 eV, the lowest energy that is looked at, so no onset is given. A clear window, in which it stays under 1 just above the plasmon, is looked for only where the plasmon lies under 5 eV.", "At 633 nm, by axis, ε is −2.1 + 5.4i across c and −18 + 8.5i along c. Depending on the polarisation, the reflectance runs from 39 to 83%, a contrast of 43 points by the unrounded values.", "Between 0.5 and 5 eV, a small sphere of it in water absorbs with its most prominent peak at 3.60 eV, where its cross-section for each volume is 78 μm² per μm³ and ε is −2.4 + 2.9i for the polarisation that absorbs most. The sphere's plasmon needs ε₁ near −3.5 and a small ε₂.", "From 4.73 eV to 6.38 eV, ε₁ is negative for one polarisation and positive for another, and that is the widest of several such stretches. But to count as hyperbolic it has to be larger in size than ε₂ in both, and no such range is 0.05 eV wide. Within that stretch it comes nearest at 5.49 eV, where ε is 0.82 + 4.3i across c and −0.86 + 4.0i along c.", "The order of its spins splits polarisations that the structure makes alike, so its contrast between polarisations and any hyperbolic range may owe something to that order, and aren't given as values.", "The remaining notes are on the crystal's structure and ground state.", "Only some starts reach its moments, and DFT often gives such a metal moments that the real one lacks, so this one's may not be real."]}, "run_times": {"this_property": ["r²SCAN+rVV10 single point with independent-particle optics (10 atoms, 324 k-points, 162-point k-mesh for the optics, 158 bands, k·p interpolation between the k-points, spin-polarised): 2.2 min on 16 vCPUs (Intel Xeon)."]}}